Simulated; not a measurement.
{"formula": "Zr2TaGa2", "space_group": "P4/mbm", "property": "electric field gradients and quadrupole couplings", "method": {"name": "r²SCAN", "program": "dft", "known_error": "In our tests on 74 crystals, none a known magnet or with a U, 83 quadrupole couplings lay typically 10% from the measured ones, but small ones can be far off, and in four salts with nearly degenerate d orbitals Fe's Mössbauer splittings were mostly 1.6 to 3 times too large."}, "notes": ["The gradients are for atoms at rest. Vzz is the tensor's principal value of largest size. A coupling is the size of eQVzz/h, for the isotope's tabulated quadrupole moment Q (Stone, IAEA, INDC(NDS)-0833, 2021).", "Spin–orbit coupling is left out, which can move the gradients at and beside Ta. In our tests it moved some heavy elements' by next to nothing, and Bi's in Bi₂Se₃ by over half.", "The gradients are those of the magnetic state, whose order, uneven filling of the orbitals or slight distortion can give a site a gradient or an asymmetry that the structure's symmetry forbids. Where it makes a site's atoms differ, the largest is given. An NQR line leaves out the hyperfine field of that order, which would split it.", "The remaining notes are on the crystal's structure and ground state.", "The magnetic orders were compared without spin–orbit coupling, which is strong on Ta, and can change which is lowest."], "caution": "Some of these results are doubtful; see the notes after them.", "values": {"sites": {"Zr": {"Vzz_1e21_V_per_m2": 0.94, "asymmetry": 0.04, "isotope": "91Zr", "quadrupole_coupling_size_MHz": 4.02, "highest_NQR_line_MHz": 1.2}, "Ta": {"Vzz_1e21_V_per_m2": 16.2, "asymmetry": 0.0, "isotope": "181Ta", "quadrupole_coupling_size_MHz": 1242, "highest_NQR_line_MHz": 266}, "Ga": {"Vzz_1e21_V_per_m2": -3.41, "asymmetry": 0.34, "Vzz_axis": "at right angles to c", "isotope": "69Ga", "quadrupole_coupling_size_MHz": 14.1, "highest_NQR_line_MHz": 7.18}}}, "structure": {"cell": {"a": 7.111, "c": 3.696}, "sites": [["Zr", "4g", 0.1772, 0.6772, 0], ["Ta", "2b", 0, 0, 0.5], ["Ga", "4h", 0.3747, 0.8747, 0.5]], "relaxed_in": "r²SCAN", "starting_structure": "a calculated one from the Alexandria database"}, "ground_state": {"method": "r²SCAN", "program": "dft", "energy_above_hull_meV_per_atom": 55, "magnetic_order": "antiferromagnetic"}, "notes_on_the_results": {"notes": ["By Löwdin's projections, Ga's p orbital along the axis of Vzz holds 0.95 electrons, and the two across it 0.84 each on average. These counts move charge from anions to cations, so they compare only between sites with like neighbours, and to about 0.03 electron. In our tests an imbalance of under 0.2 electron followed the gradient poorly.", "At Zr and Ta, a coarser mesh of k-points may change the gradient by up to a quarter, or by 0.04 × 10²¹ V/m² where it is small.", "The remaining notes are on the crystal's structure and ground state.", "DFT often gives a metal weak moments that the real one lacks, so this one's may not be real."]}, "run_times": {"this_property": ["r²SCAN single point with electric field gradients, 2 runs (20 atoms, spin-polarised): 41 s (250 k-points) and 62 s (500 k-points) on 16 vCPUs (AMD EPYC).", "r²SCAN single point (20 atoms, 250 k-points, spin-polarised): 53 s on 16 vCPUs (AMD EPYC).", "Together these used 42 vCPU-minutes."]}}